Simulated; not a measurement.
{"formula": "Zr2Cu2P3", "space_group": "C2/m", "property": "orbital make-up of the electronic states", "method": {"name": "r²SCAN, with Löwdin's projections of the states", "program": "our DFT code", "known_error": "In our tests on 61 crystals, our DFT code and VASP agreed within 0.05 eV on a centre and 1 point on a share nine times in ten, but another choice of orbitals often changes a share by 10 to 60% of itself, and typically moves a centre by 0.1 eV, or by 0.3 for an early metal's d and 0.7 for a metal's p."}, "notes": ["Our DFT code projects the states on free atoms' orbitals, made orthogonal by Löwdin's method, and our own script averages over energy, so counts and shares are approximate.", "A shell's centre is the mean energy of the middle 80% of its filled states, over all its element's atoms, and its marks are the means around their 10% and 90% points. Its count includes its share of the bonds, so a formally empty shell has one too.", "Energies are from the Fermi level, and states are counted down to −12 eV, or −17 for Zr 4d and P 3p. A shell may have gaps between its marks, so its centre is a mean and needn't be a level. Weight in a distant band can pull a mark far out, and the centre too.", "Densities of states are of both spins, and are converged to about 5%, except beside narrow peaks and in dips. Those at the Fermi level are averaged over about 0.1 eV, so beside a steep edge they take in its tail.", "The rest of the states lies in shells that aren't named, such as most elements' outer s, or in no orbital, as between the atoms. Most metals' empty p shells aren't projected on, so their neighbours' counts and shares take in part of that weight."], "structure": {"cell": {"a": 13.503, "b": 3.671, "c": 10.567, "beta": 121.83}, "sites": [["Zr", "4i", 0.0961, 0, 0.4529], ["Zr", "4i", 0.2383, 0, 0.8427], ["Cu", "4i", 0.0917, 0, 0.1702], ["Cu", "4i", 0.4533, 0, 0.1818], ["P", "4i", 0.1149, 0, 0.9724], ["P", "4i", 0.3313, 0, 0.6735], ["P", "4i", 0.4029, 0, 0.3569]], "relaxed_in": "r²SCAN", "starting_structure": "a calculated one from the Alexandria database"}, "values": {"filled_shells": {"Zr 4d": {"electrons_per_atom": 3.1, "centre_eV": -3.29, "lower_mark_eV": null, "upper_mark_eV": -0.5}, "Cu 3d": {"electrons_per_atom": 9.7, "centre_eV": -4.02, "lower_mark_eV": -5.4, "upper_mark_eV": -2.4}, "P 3p": {"electrons_per_atom": 4.0, "centre_eV": -4.21, "lower_mark_eV": -6.5, "upper_mark_eV": -1.5}}, "states_at_the_fermi_level_per_eV_per_atom": 0.34, "mean_states_per_eV_per_atom_in_ranges_from_the_fermi_level": {"−1.5 to 0 eV": 0.33, "−0.3 to 0 eV": 0.41, "0 to 0.3 eV": 0.36, "0 to 1.5 eV": 0.4}, "shares_at_the_fermi_level_percent": {"Zr 4d": 63, "P 3p": 18, "Cu 3d": 9, "the rest": 10}, "states_at_the_fermi_level_per_eV_per_atom_of_its_element": {"Zr 4d": 0.75, "Cu 3d": 0.11, "P 3p": 0.15}}, "ground_state": {"method": "r²SCAN", "program": "our DFT code", "energy_above_hull_meV_per_atom": 79, "magnetic_order": "none"}, "notes_on_the_results": {"notes": ["Part of Zr 4d lies far down, among the s bands, which pull its lower mark down to −8.5 eV, so that isn't given as a value.", "Within 1.5 eV of the Fermi level the density of states, per eV and atom and averaged over about 0.1 eV, is highest (0.57) at +1.30 eV. Within 1.5 eV of the Fermi level it is lowest (0.13) at −0.55 eV."]}, "run_times": {"this_property": ["Our DFT code, r²SCAN single point with density of states (14 atoms, 10×10×10 k-mesh, 19×19×19 k-mesh for the density of states): 2.9 min on 16 vCPUs (AMD EPYC)."]}}